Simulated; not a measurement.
{"formula": "CsTcHBr6", "space_group": "P-1", "property": "refractive index and optical absorption", "method": {"name": "r²SCAN+rVV10 by independent particles, moved to HSE06's gap, without excitons, local fields, phonons or spin–orbit coupling", "program": "dft", "known_error": "We have no test on magnets, and in our tests on 54 other crystals with direct gaps over 1.2 eV, it missed the refractive index measured below the gap by 3% on average."}, "notes": ["In a magnet one shift for all transitions is crude, and those within an ion's own shell, which colour many such crystals, are missing.", "The onsets share the error of HSE06's gap. In our one test on a magnet of a 4d or 5d metal HSE06's gap was about 2 eV wider than the measured one, and in 44 magnetic insulators of 3d metals it missed by 0.7 eV on average.", "The remaining notes are on the crystal's structure and ground state.", "Without a U, the gap in r²SCAN+rVV10 of a compound with moments on an open d shell can be several times too narrow.", "r²SCAN+rVV10 can choose the wrong magnetic order, or give one to a crystal that really has none."], "values": {"refractive_index_at_long_wavelengths": 2.13, "electronic_permittivity": 4.56, "refractive_index_at_589_nm": 2.33, "refractive_index_at_589_nm_by_polarisation": {"at 41° from a": 2.15, "at 32° from c": 2.35, "at 40° from b": 2.48}, "birefringence_at_long_wavelengths": 0.238, "birefringence_at_589_nm": 0.324, "abbe_number": null, "onset_of_direct_absorption_at_1_per_μm_eV": 2.52, "onset_above_band_gap_eV": 0.06, "onset_of_direct_absorption_at_10_per_μm_eV": 2.82, "direct_absorption_at_589_nm_per_μm": 0, "efficiency_of_an_ideal_solar_cell_0.5_μm_thick_by_direct_absorption_percent": 11.6}, "structure": {"cell": {"a": 6.43, "b": 6.419, "c": 6.687, "alpha": 77.95, "beta": 77.98, "gamma": 94.67}, "sites": [["Cs", "1a", 0, 0, 0], ["Tc", "1h", 0.5, 0.5, 0.5], ["H", "1g", 0, 0.5, 0.5], ["Br", "2i", 0.159, 0.3121, 0.4377], ["Br", "2i", 0.2862, 0.5648, 0.8325], ["Br", "2i", 0.4293, 0.8491, 0.2972]], "relaxed_in": "r²SCAN+rVV10", "starting_structure": "a calculated one from the Alexandria database"}, "ground_state": {"method": "r²SCAN+rVV10", "program": "dft", "energy_above_hull_meV_per_atom": 35, "magnetic_order": "antiferromagnetic"}, "notes_on_the_results": {"notes": ["Every transition is moved up by 0.89 eV, which makes the least direct gap 2.52 eV, as in HSE06. The band gap in HSE06 is 2.46 eV, and without phonons nothing is absorbed between the two.", "The transition across r²SCAN+rVV10's least direct gap is weak: its Kane energy 2|p|²/m is 0.05 eV, as a mean over polarisations. No transition at that point up to 3.0 eV higher has a mean Kane energy of 1 eV.", "The polarisations' onsets lie close together: their spread, from where one reaches 1 per μm to where all do, is 0.07 eV.", "Up to 10 eV, the mean ε₂, smoothed by 0.1 eV, has peaks of 4.0 at 3.5 eV, 3.0 at 4.6 eV, 3.8 at 6.7 eV and 3.8 at 9.0 eV.", "The mean index rises by 0.3610 from 656 to 486 nm, for an Abbe number of 3.7, which doesn't count, since the crystal absorbs at or near those wavelengths.", "Sunlight (AM1.5G) offers 6.7 mA/cm² above the band gap of 2.46 eV, of which a film 500 nm thick on a mirror, with no reflection at its front, absorbs 5.8 by direct transitions. With only the radiative loss of a perfect absorber with that gap, a film's efficiency would be 11.6%."]}, "run_times": {"this_property": ["HSE06 single point with band energies (18 atoms, 18 k-points, bands at 7 k-points, spin-polarised): 32 s on 32 vCPUs (AMD EPYC).", "r²SCAN+rVV10 single point with independent-particle optics (18 atoms, 72 k-points, 170 bands, k·p interpolation between the k-points, spin-polarised): 2.0 min on 16 vCPUs (Intel Xeon).", "r²SCAN+rVV10 single point with independent-particle optics (18 atoms, 72 k-points, 1 k-point for the optics, 44 empty bands, spin-polarised): 31 s on 16 vCPUs (AMD EPYC).", "Together these used 57 vCPU-minutes."]}}